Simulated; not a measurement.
{"formula": "BaAgAu2", "space_group": "R-3m", "property": "Mössbauer parameters", "of": {"nucleus": "197Au"}, "method": {"name": "r²SCAN", "program": "dft", "known_error": "Those of linear gold(I) were 11 to 38% too small, and those of square-planar gold(III) up to 1.9 mm/s off, most of all where the measured one is near zero."}, "notes": ["Spin–orbit coupling is left out, which can move the gradients at and beside Au. In our tests it moved some heavy elements' by next to nothing, and Bi's in Bi₂Se₃ by over half.", "The line was fitted to shifts from −1.47 to +2.45 mm/s, so one outside that range may be further off."], "structure": {"cell": {"a": 4.746, "c": 16.275}, "sites": [["Ba", "3a", 0, 0, 0], ["Ag", "3b", 0, 0, 0.5], ["Au", "6c", 0, 0, 0.206]], "relaxed_in": "r²SCAN", "starting_structure": "a calculated one from the Alexandria database"}, "values": {"sites": {"Au": {"isomer_shift_mm_per_s": null, "quadrupole_splitting_mm_per_s": 2.23, "Vzz_1e21_V_per_m2": 21.0, "asymmetry": 0, "Vzz_axis": "along c"}}}, "ground_state": {"method": "r²SCAN", "program": "dft", "energy_above_hull_meV_per_atom": 62, "magnetic_order": "none"}, "notes_on_the_results": {"notes": ["The parameters are for atoms at rest. Velocities are for the γ ray of 77.3 keV. The splitting has the sign of eQVzz, for the ground level's tabulated quadrupole moment Q of +547 mb (Stone, IAEA, INDC(NDS)-0833, 2021).", "At Au the isomer shift comes out as +5.05 mm/s.", "By Löwdin's projections in the DFT code, Au's d orbitals hold 9.76 electrons, and dxy + dx²−y² − (dxz + dyz)/2 − dz² is −0.01, with z along the axis of Vzz. These counts move charge from anions to cations, so they compare only between sites with like neighbours, and to about 0.03 electron. A positive imbalance makes Vzz more positive, but uneven p orbitals, which aren't counted, often outweigh it.", "The isomer shift is against a source in Pt, from the density at the nucleus by a straight line that is fitted to the measured shifts of 12 sites. It misses those by nearly a fifth of their range, so the shift isn't given as a value."]}, "run_times": {"this_property": ["r²SCAN single point with electric field gradients (4 atoms, 11,664 k-points): 1.9 min on 4 vCPUs (Intel Xeon).", "r²SCAN single point with electric field gradients on a coarser k-mesh as a check (4 atoms, 4,500 k-points): 56 s on 4 vCPUs (Intel Xeon).", "r²SCAN single point (4 atoms, 1,960 k-points): 23 s on 4 vCPUs (AMD EPYC).", "Together these used 13 vCPU-minutes."]}}